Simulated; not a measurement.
{"formula": "Ti4MoC4", "space_group": "I4/m", "property": "relaxed structure and formation energy", "method": {"name": "r²SCAN", "program": "dft", "known_error": "On alloys and other crystals with few anions or none in our tests, it missed measured formation enthalpies by 0.05 eV per atom and volumes by 1.5% on average. Its competing phases and elements may have used any of our builds. Put on one zero, their energies agreed within 0.13 meV per atom in nine of ten, but about one magnetic run in fifty ended in another state."}, "notes": ["A learned potential took the relaxation's first steps, and DFT finished it. No distortion of lower symmetry was looked for, except any that an order of spins or orbitals brings, so the crystal may be unstable against one.", "The hull is built from a list of measured and predicted phases of these elements, in the same method. Most of those were relaxed by a learned potential and then loosely by DFT, which in a few left the potential's cell as it was.", "In our tests the cohesive energies of 22 transition metals missed by 0.4 eV per atom on average, and a compound carries its elements' errors in proportion.", "The states at the Fermi level are averaged over about 0.1 eV.", "The formation energy is relative to ω-Ti (lower in r²SCAN than its usual form), bcc Mo and graphite.", "Our list of phases has no other structure of this formula, so none was compared."], "structure": {"cell": {"a": 6.803, "c": 4.342}, "sites": [["Ti", "8h", 0.189, 0.3909, 0], ["Mo", "2a", 0, 0, 0], ["C", "8h", 0.0979, 0.7023, 0]], "relaxed_in": "r²SCAN", "before_relaxation": {"source": "a calculated one from the Alexandria database", "space_group": "I4/m", "cell": {"a": 6.819, "c": 4.355}, "sites": [["Ti", "8h", 0.1897, 0.3914, 0], ["Mo", "2a", 0, 0, 0], ["C", "8h", 0.0982, 0.7016, 0]]}}, "values": {"formation_energy_eV_per_atom": -0.805, "energy_above_hull_meV_per_atom": 66, "cohesive_energy_eV_per_atom": 6.9, "band_gap_eV": 0.0, "states_at_fermi_level_per_eV_per_atom": 0.41, "unenhanced_sommerfeld_coefficient_mJ_per_K2_per_mol_of_atoms": 0.97, "density_g_per_cm3": 5.54, "volume_Å3_per_atom": 11.16, "magnetic_order": "none", "dimensions_of_bonding": 3, "is_polar": false, "nearest_neighbours_Å": {"Ti–C": 2.05, "Mo–C": 2.13}, "neighbours": {"Ti": "5 C at 2.05 to 2.21 Å, 3 Mo (1 at 2.95 and 2 at 3.12 Å) and 9 Ti at 2.97 to 3.17 Å", "Mo": "4 C at 2.13 Å and 12 Ti (4 at 2.95 and 8 at 3.12 Å)", "C": "5 Ti at 2.05 to 2.21 Å and 1 Mo at 2.13 Å"}, "lowest_mixture_of_other_formulas": [{"formula": "TiC", "space_group": "Fm-3m", "share_of_atoms": 0.889, "formation_energy_eV_per_atom": -0.98, "structure_is_from": "the Materials Project"}, {"formula": "Mo", "share_of_atoms": 0.111}], "energy_above_that_mixture_meV_per_atom": 66}, "notes_on_the_results": {"notes": ["Through its 5 C, Ti shares edges with 7 Ti and 1 Mo, and corners with 6 Ti (Ti–C–Ti 94 to 178°) and 3 Mo. Through its 4 C, Mo shares edges with 4 Ti, and corners with 12 Ti.", "No lower state came from starting with parallel or opposed spins."]}, "run_times": {"relaxation_and_ground_state": ["The learned potential PET-MAD, first guess at the structure, which DFT may not use (9 atoms): 9 s on 4 vCPUs (AMD EPYC).", "r²SCAN single point, 7 runs (9 atoms): from 5 s (320 k-points, light settings) to 11 s (320 k-points, spin-polarised, light settings) on 4 vCPUs, summing to 54 s.", "r²SCAN single point, 3 runs (18 atoms, spin-polarised, light settings): from 8 s (160 k-points) to 15 s (180 k-points) on 16 vCPUs (AMD EPYC), summing to 31 s.", "r²SCAN relaxation (9 atoms, 360 k-points, 6 steps): 6 s on 16 vCPUs (AMD EPYC).", "r²SCAN single point with band energies (9 atoms, 500 k-points, bands at 282 k-points): 7 s on 16 vCPUs (AMD EPYC).", "Together these used 16 vCPU-minutes."]}}